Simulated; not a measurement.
{"formula": "CaYbZn4", "space_group": "Imm2", "property": "optical response and colour of a metal", "method": {"name": "r²SCAN", "program": "dft", "known_error": "In our tests on 21 metals, its reflectance near 633 nm missed the measured one by 4 percentage points in the median, but by 19 to 28 in copper, TiN and AuAl₂, and in an earlier test by 38 in VN."}, "notes": ["The spectrum is that of independent particles, without local fields or spin–orbit coupling. The free electrons' damping isn't calculated, but taken as 0.1 eV. The transitions between bands are smeared by 0.1 eV, and their lifetimes, which would smooth peaks and dips, are left out.", "A reflectance is a flat surface's at normal incidence, and the colour is that of its mirror reflection in daylight. They and ε are means over polarisations. The film is free-standing and has that mean ε, and the sunlight is AM1.5G. The sphere is far smaller than the wavelength, and a value for a range is a mean over photon energy.", "Correlation, which makes the electrons of a narrow f band heavier, is left out, so the real plasma energies are probably lower. r²SCAN misplaces the f levels of Yb, so the transitions from or to them are unreliable.", "The lowest plasmon is taken as the first energy at which ε₁ rises through zero with an ε₂ under 2, or under 5 if that zero is sharp. The strongest peak of energy loss can lie far higher. Over 8 eV ε₁ often grazes zero, so the plasmon can be many eV wide, and another zero could have counted. Its energy hasn't been tested against measurement.", "The remaining notes are on the crystal's structure and ground state.", "r²SCAN binds trivalent Yb too weakly, by about 0.6 eV for each Yb atom beyond its usual error, and divalent YbCl₂ by 0.4, in our tests against measurement. It also puts Yb's filled 4f levels too high, which narrows the gap of a compound of divalent Yb or closes it."], "caution": "The crystal's structure or ground state is in some doubt; see the notes after the results.", "values": {"unscreened_plasma_energy_of_free_electrons_eV": 3.92, "least_unscreened_plasma_energy_over_polarisations_eV": 3.63, "polarisation_of_plasmon_and_onset": "along a", "lowest_plasmon_eV": 12.22, "interband_onset_eV": null, "reflectance_percent": {"450 nm": 63, "550 nm": 69, "633 nm": 66, "650 nm": 66}, "permittivity_at_633_nm": {"ε1": -11, "ε2": 19}, "interband_ε2": {"0.5 eV": 100, "0.75 eV": 70, "1 eV": 39, "1.25 eV": 26, "1.5 eV": 23, "2 eV": 19, "3 eV": 7.3, "5 eV": 4.7}, "plasmonic_quality_−ε1/ε2_at_633_nm": 0.55, "colour_CIELAB": {"L*": 86, "a*": -2, "b*": 4, "C*": 5}, "sunlight_absorbed_by_an_opaque_piece_percent": 31, "daylight_through_a_10_nm_film_percent": 26, "width_of_hyperbolic_range_eV": 0.0, "absorption_of_a_small_sphere_in_water_um2_per_um3": {"400 to 700 nm": 21, "700 to 1350 nm": 4.5}, "mean_interband_ε2_from_800_to_2500_nm": 48}, "structure": {"cell": {"a": 4.497, "b": 7.227, "c": 7.421}, "sites": [["Ca", "2a", 0, 0, 0], ["Yb", "2b", 0, 0.5, 0.0959], ["Zn", "4d", 0, 0.1886, 0.3856], ["Zn", "4d", 0, 0.3066, 0.7144]], "relaxed_in": "r²SCAN", "starting_structure": "a calculated one from the Open Quantum Materials Database"}, "ground_state": {"method": "r²SCAN", "program": "dft", "energy_above_hull_meV_per_atom": 4, "magnetic_order": "none"}, "notes_on_the_results": {"notes": ["The free electrons' plasma energy is 3.92 eV (4.4 along a, 3.6 along b and 3.7 along c). The plasmon is given for light polarised along a, where the crystal conducts best. With the transitions between bands, the lowest plasmon lies at 12.22 eV, where that polarisation's ε₁ rises through zero and ε₂, with the free electrons' part, is 0.58.", "For light polarised along a, the ε₂ of the transitions between bands is already over 1 at 0.3 eV, the lowest energy that is looked at, so no onset is given. A clear window, in which it stays under 1 just above the plasmon, is looked for only where the plasmon lies under 5 eV.", "At 633 nm, by axis, ε is −13 + 13i along a, −4.3 + 20i along b and −14 + 26i along c. Depending on the polarisation, it reflects 72% along a, 58% along b and 69% along c, a contrast of 14 points.", "The absorption of a small sphere of it in water has no strong, clear peak between 0.5 and 5 eV, but rises to 98 μm² per μm³ by 5 eV. The sphere's plasmon needs ε₁ near −3.5 and a small ε₂.", "The remaining notes are on the crystal's structure and ground state.", "Spin–orbit coupling takes the ground state's density of states at the Fermi level from 0.63 to 0.88 per eV per atom. So large a change may come from a sharp peak, and is then unreliable."]}, "run_times": {"this_property": ["r²SCAN single point with independent-particle optics (6 atoms, 500 k-points, 250-point k-mesh for the optics, 89 bands, k·p interpolation between the k-points): 1.8 min on 4 vCPUs (Intel Xeon)."]}}